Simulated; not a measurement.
{"material": "amorphous Zn₆₀In₄₀ oxide", "family": "amorphous oxide semiconductors", "design": {"base": "Zn", "second": "In", "second_percent": 40, "third": null, "third_percent": 0, "fourth": null, "fourth_percent": 0}, "nominal_atomic_percent": {"In": 18.18, "O": 54.55, "Zn": 27.27}, "method": "One cell of this glass, which learned potentials quenched from the melt and DFT then relaxed. One cell's values scatter about the glass's. Springs kept the hot anions from pairing. So fast a quench leaves more disorder than a real glass has, and the composition may really crystallise or unmix. VASP then calculated the cells in r²SCAN+rVV10 at one k-point, without spin. A cell counts as relaxed if no force is over 0.15 eV/Å. A learned potential proposes how the ions follow a strain or a field, and directions in which it slides are pinned. That can leave one cell's modulus a fifth too high. The moduli are Voigt's averages, an upper bound. Neighbours are counted within 1.32 times the cation's usual distance to its three nearest anions, and their means are over the cations. The mean bond length averages each kind of bond's median. The formation energy is from the elements' crystals and molecules, whose runs had their own cutoff and k-meshes, with no correction. The electrons' responses are plain r²SCAN's. ε∞ is from our DFT code, by perturbation theory on a 3×3×3 mesh, with the cells as VASP had relaxed them. The ions' part of κ is VASP's, with Born charges from a finite field at one k-point. The spectrum is VASP's, of independent electrons on a 3×3×3 mesh, with the empty bands raised by HSE06's shift. Tauc's line is fitted where α is 30,000 to 200,000 per cm, and no gap is given where it ends well below the cells' lowest transitions. The index is at 633 nm, from our DFT code's ε∞, with that spectrum's dispersion.", "check_against_measurements": {"summary": "Against measurements on dense films and bulk glasses of oxides and oxynitrides, this method's mean error, and its root-mean-square error in a change, were: density 1% low and 5% (45 cases); Young's modulus 18% low and 21% (29 cases); index 1% high and 3% (34 cases); dielectric constant κ 3% low and 37% (76 cases); Tauc gap 13% low and 23% (31 cases, and 1 with no value). Over amorphous materials of all sorts, they were 1% high and 2% for 50 bond lengths, and 1% high and 13% for 53 coordination numbers. No formation energy or thermal conductivity was compared. Those cases had ε∞ from VASP's finite field at one k-point, so the index and κ with our DFT code's ε∞ haven't been compared with measurements.", "properties": {"density": {"bar": "met", "least_change_taken_as_resolved": "12%"}, "Young's modulus": {"bar": "missed, with an error in a change of 21% (23% among films), against a bar of 11% and 64% for predicting no change", "least_change_taken_as_resolved": "26%"}, "refractive index": {"bar": "missed, with an error in a change of 4.1% among films, against a bar of 3.5% and 19% for predicting no change", "least_change_taken_as_resolved": "7%"}, "dielectric constant κ": {"bar": "missed, with an error in a change of 37% (45% among films), against a bar of 15% and 90% for predicting no change", "least_change_taken_as_resolved": "57%"}, "mean bond length": {"bar": "missed, with an error in a change of 2.7% among films, against a bar of 2% and 22% for predicting no change", "least_change_taken_as_resolved": "4%"}, "mean coordination number": {"bar": "missed, with an error in a change of 13% (15% among films), against a bar of 10% and 69% for predicting no change", "least_change_taken_as_resolved": "17%"}}}, "atoms_in_the_cell": {"In": 18, "O": 54, "Zn": 27}, "density_g_per_cm3": 6.061, "youngs_modulus_gpa": 99.808, "mean_coordination": 4.644, "mean_bond_length_angstrom": 2.064, "formation_energy_ev_per_atom": -1.647, "static_dielectric_constant": 12.484, "refractive_index": 2.191, "bulk_modulus_gpa": 105.81, "shear_modulus_gpa": 37.165, "electronic_dielectric_constant": 4.409, "hse06_gap_between_levels_at_gamma_ev": 2.129, "failures": [], "structure_from_the_learned_potential": {"cubic_cell_side_angstrom": 10.89, "positions_angstrom": {"In": [[2.229, 2.637, 2.414], [6.713, 1.158, 7.273], [9.753, 2.118, 8.41], [10.67, 4.12, 0.104], [3.485, 5.405, 3.869], [3.179, 6.506, 7.463], [4.427, 1.251, 10.05], [3.547, 8.608, 4.116], [9.051, 7.532, 6.044], [3.038, 6.124, 1.017], [8.811, 9.849, 2.3], [6.051, 7.267, 9.227], [8.244, 2.913, 2.545], [10.345, 0.963, 0.541], [5.513, 0.328, 2.331], [6.966, 10.151, 10.054], [9.615, 9.824, 8.81], [0.222, 4.994, 3.822]], "O": [[9.855, 9.779, 4.092], [6.152, 2.095, 3.182], [9.824, 4.449, 2.201], [7.514, 0.046, 5.705], [5.267, 2.208, 6.197], [9.127, 6.091, 7.542], [9.94, 6.628, 4.426], [10.108, 6.056, 10.773], [10.051, 9.206, 6.804], [0.766, 10.415, 1.539], [9.164, 2.594, 10.501], [5.51, 5.034, 4.447], [1.788, 5.083, 10.494], [10.681, 8.32, 9.651], [8.208, 0.542, 8.648], [7.473, 5.755, 9.778], [1.149, 6.806, 7.599], [9.189, 1.13, 2.342], [6.775, 9.559, 2.832], [8.025, 3.076, 7.438], [8.888, 10.197, 0.192], [1.497, 1.302, 3.879], [5.414, 10.838, 8.517], [3.636, 6.79, 5.474], [0.12, 3.791, 8.707], [5.681, 2.821, 9.305], [2.051, 3.844, 4.212], [5.835, 5.793, 7.623], [2.861, 1.973, 8.71], [10.224, 1.569, 6.307], [7.776, 8.513, 8.886], [10.772, 4.109, 5.708], [4.264, 7.154, 2.642], [7.942, 3.908, 4.385], [7.18, 7.446, 5.133], [3.621, 4.302, 2.021], [6.866, 3.659, 1.124], [3.335, 4.498, 7.943], [4.832, 5.854, 10.61], [4.208, 8.017, 8.46], [3.838, 1.634, 1.362], [7.318, 6.549, 2.056], [2.196, 7.819, 0.115], [2.334, 9.983, 7.348], [10.055, 8.104, 1.928], [6.232, 0.821, 0.352], [4.873, 9.311, 5.54], [5.633, 8.646, 0.017], [1.627, 6.3, 2.896], [3.869, 10.017, 2.591], [0.049, 0.559, 9.329], [3.043, 10.573, 10.318], [1.532, 8.908, 4.576], [0.915, 2.508, 0.811]], "Zn": [[3.928, 2.747, 7.297], [2.641, 10.71, 1.316], [0.866, 2.392, 5.291], [9.063, 6.965, 9.408], [3.705, 8.768, 10.249], [6.595, 5.474, 0.593], [7.588, 4.87, 7.991], [0.299, 7.844, 3.5], [7.237, 2.483, 10.455], [4.245, 9.744, 7.306], [4.947, 4.583, 9.141], [5.144, 3.183, 1.834], [6.656, 9.446, 4.888], [1.859, 0.218, 8.775], [0.984, 6.75, 9.691], [6.046, 3.204, 4.803], [9.048, 3.204, 5.782], [0.689, 10.537, 3.611], [5.874, 7.99, 1.895], [5.609, 6.508, 5.832], [10.884, 5.2, 7.328], [9.419, 10.82, 5.645], [9.236, 6.39, 1.594], [7.324, 5.8, 3.855], [1.096, 8.808, 6.561], [2.014, 3.647, 9.219], [0.421, 8.711, 0.568]]}}, "structure_relaxed_by_dft": {"cubic_cell_side_angstrom": 10.876, "positions_angstrom": {"In": [[2.231, 2.628, 2.417], [6.698, 1.179, 7.274], [9.735, 2.118, 8.4], [10.655, 4.117, 0.106], [3.485, 5.404, 3.867], [3.185, 6.496, 7.456], [4.415, 1.251, 10.041], [3.539, 8.598, 4.105], [9.04, 7.535, 6.031], [3.036, 6.116, 1.012], [8.798, 9.83, 2.302], [6.044, 7.254, 9.217], [8.234, 2.901, 2.548], [10.329, 0.956, 0.541], [5.501, 0.335, 2.326], [6.951, 10.133, 10.031], [9.594, 9.811, 8.798], [0.221, 4.986, 3.821]], "O": [[9.833, 9.739, 4.101], [6.166, 2.092, 3.175], [9.816, 4.432, 2.199], [7.509, 0.049, 5.725], [5.243, 2.183, 6.173], [9.112, 6.09, 7.524], [9.911, 6.613, 4.412], [10.101, 6.051, 10.755], [10.041, 9.194, 6.804], [0.746, 10.395, 1.541], [9.157, 2.592, 10.494], [5.506, 5.023, 4.432], [1.788, 5.07, 10.482], [10.679, 8.317, 9.622], [8.19, 0.553, 8.645], [7.468, 5.753, 9.769], [1.155, 6.806, 7.572], [9.184, 1.117, 2.344], [6.765, 9.556, 2.831], [8.01, 3.069, 7.422], [8.866, 10.176, 0.191], [1.506, 1.293, 3.875], [5.406, 10.832, 8.506], [3.643, 6.796, 5.468], [0.109, 3.787, 8.705], [5.676, 2.803, 9.277], [2.063, 3.834, 4.22], [5.82, 5.768, 7.623], [2.857, 1.963, 8.7], [10.225, 1.57, 6.309], [7.763, 8.5, 8.843], [10.772, 4.115, 5.711], [4.251, 7.138, 2.634], [7.943, 3.913, 4.378], [7.165, 7.443, 5.134], [3.608, 4.297, 2.018], [6.867, 3.655, 1.12], [3.313, 4.489, 7.921], [4.817, 5.846, 10.594], [4.212, 8.011, 8.441], [3.836, 1.636, 1.354], [7.311, 6.549, 2.053], [2.193, 7.809, 0.112], [2.329, 9.968, 7.339], [10.037, 8.096, 1.922], [6.22, 0.814, 0.346], [4.847, 9.36, 5.505], [5.632, 8.634, 0.01], [1.62, 6.288, 2.889], [3.871, 9.988, 2.576], [0.038, 0.56, 9.32], [3.039, 10.563, 10.309], [1.532, 8.891, 4.572], [0.911, 2.5, 0.816]], "Zn": [[3.912, 2.746, 7.277], [2.625, 10.688, 1.318], [0.871, 2.397, 5.284], [9.062, 6.959, 9.393], [3.694, 8.763, 10.221], [6.58, 5.471, 0.604], [7.585, 4.856, 7.991], [0.288, 7.844, 3.494], [7.231, 2.472, 10.443], [4.243, 9.751, 7.286], [4.929, 4.562, 9.132], [5.141, 3.196, 1.838], [6.648, 9.442, 4.892], [1.845, 0.208, 8.773], [0.987, 6.742, 9.67], [6.045, 3.196, 4.805], [9.05, 3.213, 5.77], [0.689, 10.516, 3.613], [5.863, 7.987, 1.902], [5.613, 6.477, 5.828], [0.001, 5.201, 7.33], [9.418, 10.808, 5.643], [9.228, 6.38, 1.596], [7.337, 5.8, 3.854], [1.094, 8.781, 6.558], [2.011, 3.628, 9.211], [0.423, 8.69, 0.561]]}}, "run_times": ["melt and quench on the learned potential PET-MAD-S 1.6, 6 runs (99 atoms): 2,056 to 3,878 s each on 16 vCPUs (AMD EPYC, Intel Xeon).", "r²SCAN response to a field in our DFT code, 4 runs (99 atoms): 30 to 32 s each on one H100."]}